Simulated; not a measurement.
{"formula": "SrYCuTe2S", "space_group": "Cmcm", "property": "orbital make-up of the electronic states", "method": {"name": "r²SCAN+rVV10, with Löwdin's projections of the states", "program": "our DFT code", "known_error": "In our tests on 61 crystals, our DFT code and VASP agreed within 0.05 eV on a centre and 1 point on a share nine times in ten, but another choice of orbitals often changes a share by 10 to 60% of itself, and typically moves a centre by 0.1 eV, or by 0.3 for an early metal's d and 0.7 for a metal's p."}, "notes": ["Our DFT code projects the states on free atoms' orbitals, made orthogonal by Löwdin's method, and our own script averages over energy, so counts and shares are approximate.", "A shell's centre is the mean energy of the middle 80% of its filled states, over all its element's atoms, and its marks are the means around their 10% and 90% points. Its count includes its share of the bonds, so a formally empty shell has one too.", "Energies are from the valence-band top, and states are counted down to −12 eV, or −17 for Y 4d, Te 5s, Te 5p and S 3p. A shell may have gaps between its marks, so its centre is a mean and needn't be a level. Weight in a distant band can pull a mark far out, and the centre too.", "The shares of the highest filled and the lowest empty state are means over any states that are degenerate with them. Those within 0.3 eV can differ, since a flatter band nearby can outweigh that state.", "The rest of the states lies in shells that aren't named, such as most elements' outer s, or in no orbital, as between the atoms. Most metals' empty p shells aren't projected on, so their neighbours' counts and shares take in part of that weight.", "The empty d shell of Sr is projected on for the shares, and not for the counts.", "The d shells of Sr and Y are wide enough to take in part of the neighbours' states, so their weight in the filled states can be too high.", "These states are calculated without spin–orbit coupling, which would split Te 5p.", "The remaining notes are on the crystal's structure and ground state.", "r²SCAN+rVV10 puts Cu's and Ag's filled d levels too high, so such a compound's gap is typically 0.6 to 1.1 eV too narrow, and can close.", "With spin–orbit coupling a gap in r²SCAN+rVV10 is usually too narrow, so it needn't be nearer the real one than the gap without."], "values": {"filled_shells": {"Y 4d": {"electrons_per_atom": 2.0, "centre_eV": null, "lower_mark_eV": null, "upper_mark_eV": -1.1}, "Cu 3d": {"electrons_per_atom": 9.8, "centre_eV": -2.19, "lower_mark_eV": -3.6, "upper_mark_eV": -1.0}, "Te 5s": {"electrons_per_atom": 1.8, "centre_eV": -10.92, "lower_mark_eV": -11.3, "upper_mark_eV": -8.9}, "Te 5p": {"electrons_per_atom": 4.9, "centre_eV": -2.43, "lower_mark_eV": -4.1, "upper_mark_eV": -0.8}, "S 3p": {"electrons_per_atom": 5.0, "centre_eV": -3.69, "lower_mark_eV": -5.0, "upper_mark_eV": -1.3}}, "shares_within_0.3_eV_of_the_valence_band_top_percent": {"Te 5p": 58, "Cu 3d": 22, "S 3p": 14, "Y 4d": 3, "Sr 4d": 1, "the rest": 3}, "shares_within_0.3_eV_of_the_conduction_band_bottom_percent": {"Y 4d": 56, "Sr 4d": 24, "Te 5p": 6, "Cu 3d": 4, "S 3p": 3, "the rest": 7}, "shares_of_the_highest_filled_state_percent": {"Te 5p": 59, "Cu 3d": 22, "S 3p": 17, "Sr 4d": 1, "the rest": 1}, "shares_of_the_lowest_empty_state_percent": {"Y 4d": 55, "Sr 4d": 25, "Cu 3d": 6, "S 3p": 4, "Te 5p": 3, "the rest": 7}}, "structure": {"cell": {"a": 4.191, "b": 14.253, "c": 10.485}, "sites": [["Sr", "4c", 0, 0.2793, 0.25], ["Y", "4a", 0, 0, 0], ["Cu", "4c", 0, 0.5212, 0.25], ["Te", "8f", 0, 0.3538, 0.5656], ["S", "4c", 0, 0.9357, 0.25]], "relaxed_in": "r²SCAN+rVV10", "starting_structure": "a calculated one from the Open Quantum Materials Database"}, "ground_state": {"method": "r²SCAN+rVV10", "program": "our DFT code", "energy_above_hull_meV_per_atom": 25, "magnetic_order": "none"}, "notes_on_the_results": {"notes": ["Part of Y 4d lies far down, among the s bands, which pull its lower mark down to −10.1 eV, and can pull its centre too, which comes out at −3.39 eV, so neither is given as a value."]}, "run_times": {"this_property": ["Our DFT code, r²SCAN+rVV10 single point with density of states, 2 runs (12 atoms, 147 k-points, 1,176-point k-mesh for the density of states): 48 to 49 s each on 16 vCPUs (AMD EPYC).", "Of these, the runs added for the analysis of the shells (methods run: r²SCAN+rVV10) used 13 vCPU-minutes.", "Of these, the runs added for the analysis of the band edges (methods run: r²SCAN+rVV10) used 13 vCPU-minutes.", "A calculation may also rest on runs that weren't added for it."]}}